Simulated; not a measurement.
{"formula": "Sc6Al2C", "space_group": "Fm-3m", "property": "plasma frequency and Fermi velocity", "method": {"name": "r²SCAN", "program": "The DFT code and BoltzTraP2 26.3.1", "known_error": "In our tests on 28 metals, its plasma frequencies missed the measured ones by 13% in the median and were mostly too high, most of all in the magnets Fe and FeSn, at 1.7 and 2.6 times the measured."}, "notes": ["BoltzTraP2 interpolated the bands from 120 irreducible k-points. The sums over the Fermi surface are at 300 K, without spin–orbit coupling. The plasma frequency is Drude's, unscreened. All electrons are taken to have one mean free path λ, which isn't calculated. Correlations that make electrons heavier are left out."], "structure": {"cell": {"a": 8.955}, "sites": [["Sc", "24e", 0.2462, 0, 0], ["Al", "8c", 0.25, 0.25, 0.25], ["C", "4a", 0, 0, 0]], "relaxed_in": "r²SCAN", "starting_structure": "a calculated one from the Alexandria database"}, "values": {"plasma_frequency_eV": 2.48, "rms_fermi_velocity_1e5_m_per_s": 2.31, "resistivity_times_mean_free_path_1e-16_ohm_m2": 19.2}, "ground_state": {"method": "r²SCAN", "program": "dft", "energy_above_hull_meV_per_atom": 18, "magnetic_order": "none"}, "notes_on_the_results": {"notes": ["On their own k-mesh, these sums have 0.88 states per eV and atom at the Fermi level."]}, "run_times": {"this_property": ["r²SCAN single point with band energies, 3 runs (9 atoms, 7×7×7 k-mesh): from 10 s (bands at 22 k-points) to 16 s (bands at 120 k-points) on 4 vCPUs (AMD EPYC), summing to 39 s.", "r²SCAN single point with band energies, 2 runs (9 atoms, 7×7×7 k-mesh, bands at 320 k-points): 11 to 14 s each on 16 vCPUs (AMD EPYC).", "BoltzTraP2, band interpolation and Boltzmann transport, 3 runs (9 atoms, 6 bands): from 3 s (22 irreducible k-points) to 3 s (120 irreducible k-points) on 4 vCPUs (Intel Xeon), summing to 9 s.", "Together these used 9.9 vCPU-minutes."]}}